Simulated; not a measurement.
{"series": "Core levels after adsorption of the metal carbonyls on bare NiAl(110)", "what_changes": "the metal", "about": "These values are gathered from the members' own records, and the series may have further members that aren't given here. A pair of members is compared in the methods that have both. The methods disagree on it if two put it in opposite orders, each by more than any stated margin, and it's otherwise too close to tell if one is within that margin. Signs are counted likewise. A percentage is null where the mean size is within the margin. Agreement between methods doesn't show that they're right.", "quantities": [{"quantity": "shift of the named atom's line from the free molecule's, in eV", "methods_and_checks": ["Plane-wave PAW DFT in VASP 6.6.1, as the difference of total energies with and without a core hole, corrected on a surface for the hole's periodic images. Each functional takes the same structure, which r²SCAN+rVV10 in our DFT code relaxed, mostly from a learned potential's proposal. Each element's binding energies are tied to one measured line, so the functionals' agreement on their size shows little, and it's their changes between members that test them. The runs have a frozen core, and on our test molecules r²SCAN's 2p shifts of Al, Si, P and S were on average 6 to 7% larger than all-electron PySCF's, by up to 0.6 eV, and some metals' were off by as large a share or more. A small shift whose initial- and final-state parts nearly cancel can be off by a larger one. A member with unlike atoms of an element gives the sort that its note names. Unless the quantity names an element, that atom can be of another element from one member to the next, as the one that binds comes first. Outside metals each face has its own zero, its vacuum level, so a change of binding energy between faces includes that of their potentials, and spectra wouldn't show it as it stands. Members can differ in their site and coverage, and their own records have the known errors."], "members": [{"member": "Cr(CO)6", "note": "2p3/2 of Cr in Cr(CO)6, bonded to 6 C; counted from free Cr(CO)6's Cr bonded to 6 C; its sort is unchecked against measurements", "r²SCAN": -1.9, "RPBE": -2.01, "PBEsol": -1.96}, {"member": "Ni(CO)4", "note": "2p3/2 of Ni in Ni(CO)4, bonded to 4 C, and to 2 Ni and 2 Al of the surface; counted from free Ni(CO)4's Ni bonded to 4 C; its own record has a doubt; its sort is unchecked against measurements", "r²SCAN": -2.82, "RPBE": -2.88, "PBEsol": -2.81}, {"member": "Mo(CO)6", "note": "", "r²SCAN": -1.42, "RPBE": -1.52, "PBEsol": -1.46}], "agreement": {"margin": 0.1, "all methods": {"on_each_member's_sign": {"agree": 3, "disagree": 0}, "on_each_pair's_order": {"agree": 3, "disagree": 0}}, "RPBE against r²SCAN": {"on_each_member's_sign": {"agree": 3, "disagree": 0}, "on_each_pair's_order": {"agree": 3, "disagree": 0}, "mean_difference": -0.09, "mean_absolute_difference_as_percent_of_the_mean_size": 4.4, "mean_absolute_difference_in_changes_between_members_as_percent_of_their_mean_size": 3.6}, "PBEsol against r²SCAN": {"on_each_member's_sign": {"agree": 3, "disagree": 0}, "on_each_pair's_order": {"agree": 3, "disagree": 0}, "mean_difference": -0.03, "mean_absolute_difference_as_percent_of_the_mean_size": 1.8, "mean_absolute_difference_in_changes_between_members_as_percent_of_their_mean_size": 5.0}}}, {"quantity": "O 1s binding energy from the Fermi level, in eV", "methods_and_checks": ["Plane-wave PAW DFT in VASP 6.6.1, as the difference of total energies with and without a core hole, corrected on a surface for the hole's periodic images. Each functional takes the same structure, which r²SCAN+rVV10 in our DFT code relaxed, mostly from a learned potential's proposal. Each element's binding energies are tied to one measured line, so the functionals' agreement on their size shows little, and it's their changes between members that test them. The runs have a frozen core, and on our test molecules r²SCAN's 2p shifts of Al, Si, P and S were on average 6 to 7% larger than all-electron PySCF's, by up to 0.6 eV, and some metals' were off by as large a share or more. A small shift whose initial- and final-state parts nearly cancel can be off by a larger one. A member with unlike atoms of an element gives the sort that its note names. Unless the quantity names an element, that atom can be of another element from one member to the next, as the one that binds comes first. Outside metals each face has its own zero, its vacuum level, so a change of binding energy between faces includes that of their potentials, and spectra wouldn't show it as it stands. Members can differ in their site and coverage, and their own records have the known errors."], "members": [{"member": "Cr(CO)6", "note": "1s of O in Cr(CO)6, bonded to C, and to Al of the surface; its sort is unchecked against measurements", "r²SCAN": 531.66, "RPBE": 531.62, "PBEsol": 531.77}, {"member": "Ni(CO)4", "note": "1s of O in Ni(CO)4, bonded to C; the mean of 2 at 531.70 and 2 at 533.10 in r²SCAN; its own record has a doubt; its sort is unchecked against measurements", "r²SCAN": 532.4, "RPBE": 532.34, "PBEsol": 532.44}, {"member": "Mo(CO)6", "note": "", "r²SCAN": 531.67, "RPBE": 531.63, "PBEsol": 531.77}, {"member": "W(CO)6", "note": "1s of O in W(CO)6, bonded to C, and to Al of the surface; its sort is unchecked against measurements", "r²SCAN": 531.63, "RPBE": 531.6, "PBEsol": 531.74}], "agreement": {"margin": 0.1, "all methods": {"on_each_member's_sign": {"agree": 4, "disagree": 0}, "on_each_pair's_order": {"agree": 3, "disagree": 0, "too_close_to_tell": 3}}, "RPBE against r²SCAN": {"on_each_member's_sign": {"agree": 4, "disagree": 0}, "on_each_pair's_order": {"agree": 3, "disagree": 0, "too_close_to_tell": 3}, "mean_difference": -0.0425, "mean_absolute_difference_as_percent_of_the_mean_size": 0.0, "mean_absolute_difference_in_changes_between_members_as_percent_of_their_mean_size": 3.9}, "PBEsol against r²SCAN": {"on_each_member's_sign": {"agree": 4, "disagree": 0}, "on_each_pair's_order": {"agree": 3, "disagree": 0, "too_close_to_tell": 3}, "mean_difference": 0.09, "mean_absolute_difference_as_percent_of_the_mean_size": 0.0, "mean_absolute_difference_in_changes_between_members_as_percent_of_their_mean_size": 9.5}}}, {"quantity": "C 1s binding energy from the Fermi level, in eV", "methods_and_checks": ["Plane-wave PAW DFT in VASP 6.6.1, as the difference of total energies with and without a core hole, corrected on a surface for the hole's periodic images. Each functional takes the same structure, which r²SCAN+rVV10 in our DFT code relaxed, mostly from a learned potential's proposal. Each element's binding energies are tied to one measured line, so the functionals' agreement on their size shows little, and it's their changes between members that test them. The runs have a frozen core, and on our test molecules r²SCAN's 2p shifts of Al, Si, P and S were on average 6 to 7% larger than all-electron PySCF's, by up to 0.6 eV, and some metals' were off by as large a share or more. A small shift whose initial- and final-state parts nearly cancel can be off by a larger one. A member with unlike atoms of an element gives the sort that its note names. Unless the quantity names an element, that atom can be of another element from one member to the next, as the one that binds comes first. Outside metals each face has its own zero, its vacuum level, so a change of binding energy between faces includes that of their potentials, and spectra wouldn't show it as it stands. Members can differ in their site and coverage, and their own records have the known errors."], "members": [{"member": "Cr(CO)6", "note": "1s of C in Cr(CO)6, bonded to O and Cr, and to Ni of the surface; its sort is unchecked against measurements", "r²SCAN": 285.46, "RPBE": 285.4, "PBEsol": 285.63}, {"member": "Ni(CO)4", "note": "1s of C in Ni(CO)4, bonded to O and Ni, and to Ni of the surface; its own record has a doubt; its sort is unchecked against measurements", "r²SCAN": 286.08, "RPBE": 285.95, "PBEsol": 286.18}, {"member": "Mo(CO)6", "note": "", "r²SCAN": 285.44, "RPBE": 285.37, "PBEsol": 285.59}, {"member": "W(CO)6", "note": "1s of C in W(CO)6, bonded to O and W, and to Ni of the surface; its sort is unchecked against measurements", "r²SCAN": 285.41, "RPBE": 285.35, "PBEsol": 285.57}], "agreement": {"margin": 0.1, "all methods": {"on_each_member's_sign": {"agree": 4, "disagree": 0}, "on_each_pair's_order": {"agree": 3, "disagree": 0, "too_close_to_tell": 3}}, "RPBE against r²SCAN": {"on_each_member's_sign": {"agree": 4, "disagree": 0}, "on_each_pair's_order": {"agree": 3, "disagree": 0, "too_close_to_tell": 3}, "mean_difference": -0.08, "mean_absolute_difference_as_percent_of_the_mean_size": 0.0, "mean_absolute_difference_in_changes_between_members_as_percent_of_their_mean_size": 10.8}, "PBEsol against r²SCAN": {"on_each_member's_sign": {"agree": 4, "disagree": 0}, "on_each_pair's_order": {"agree": 3, "disagree": 0, "too_close_to_tell": 3}, "mean_difference": 0.145, "mean_absolute_difference_as_percent_of_the_mean_size": 0.1, "mean_absolute_difference_in_changes_between_members_as_percent_of_their_mean_size": 10.8}}}, {"quantity": "shift from the substrate's own line, of a surface atom that the species has changed, in eV", "methods_and_checks": ["Plane-wave PAW DFT in VASP 6.6.1, as the difference of total energies with and without a core hole, corrected on a surface for the hole's periodic images. Each functional takes the same structure, which r²SCAN+rVV10 in our DFT code relaxed, mostly from a learned potential's proposal. Each element's binding energies are tied to one measured line, so the functionals' agreement on their size shows little, and it's their changes between members that test them. The runs have a frozen core, and on our test molecules r²SCAN's 2p shifts of Al, Si, P and S were on average 6 to 7% larger than all-electron PySCF's, by up to 0.6 eV, and some metals' were off by as large a share or more. A small shift whose initial- and final-state parts nearly cancel can be off by a larger one. A member with unlike atoms of an element gives the sort that its note names. Unless the quantity names an element, that atom can be of another element from one member to the next, as the one that binds comes first. Outside metals each face has its own zero, its vacuum level, so a change of binding energy between faces includes that of their potentials, and spectra wouldn't show it as it stands. Members can differ in their site and coverage, and their own records have the known errors."], "members": [{"member": "Cr(CO)6", "note": "2p3/2 of surface Ni bonded to 6 Al and 4 Ni, and to C of the species; its sort is unchecked against measurements", "r²SCAN": 0.69, "RPBE": 0.64, "PBEsol": 0.62}, {"member": "Ni(CO)4", "note": "2p3/2 of surface Ni bonded to 6 Al and 3 Ni, and to C and Ni of the species; its own record has a doubt; its sort is unchecked against measurements", "r²SCAN": 0.83, "RPBE": 0.78, "PBEsol": 0.77}, {"member": "Mo(CO)6", "note": "2p3/2 of surface Al bonded to 6 Ni and 3 Al, and to O and C of the species; its sort is unchecked against measurements", "r²SCAN": 0.58, "RPBE": 0.55, "PBEsol": 0.54}, {"member": "W(CO)6", "note": "2p3/2 of surface Ni bonded to 6 Al and 4 Ni, and to C of the species; its sort is unchecked against measurements", "r²SCAN": 0.73, "RPBE": 0.67, "PBEsol": 0.66}], "agreement": {"margin": 0.1, "all methods": {"on_each_member's_sign": {"agree": 4, "disagree": 0}, "on_each_pair's_order": {"agree": 3, "disagree": 0, "too_close_to_tell": 3}}, "RPBE against r²SCAN": {"on_each_member's_sign": {"agree": 4, "disagree": 0}, "on_each_pair's_order": {"agree": 3, "disagree": 0, "too_close_to_tell": 3}, "mean_difference": -0.0475, "mean_absolute_difference_as_percent_of_the_mean_size": 6.7, "mean_absolute_difference_in_changes_between_members_as_percent_of_their_mean_size": 11.4}, "PBEsol against r²SCAN": {"on_each_member's_sign": {"agree": 4, "disagree": 0}, "on_each_pair's_order": {"agree": 3, "disagree": 0, "too_close_to_tell": 3}, "mean_difference": -0.06, "mean_absolute_difference_as_percent_of_the_mean_size": 8.5, "mean_absolute_difference_in_changes_between_members_as_percent_of_their_mean_size": 12.7}}}]}